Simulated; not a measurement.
{"material": "amorphous SiO₂/largely crystalline HfO₂ with an oxide layer of 75% Sn and 25% Nd", "family": "dipole layers between amorphous silica and largely crystalline hafnia", "design": {"dopant": "Sn", "codopant": "Nd", "share": 25}, "added_cations_1e14_per_cm2": {"Nd": 1.81, "Sn": 5.44}, "method": "Learned potentials made this structure. NEP89 quenched the two films, and PET-MAD relaxed them, and then, with every mass set to 25 u, melted the middle of the stack at 5000 K, held it at 3200 K for 4.5 ps, cooled it to 1400 K in 9 ps and then to 100 K, and relaxed it. r²SCAN in our DFT code at 500 eV (PAW, Γ point, dipole correction) then relaxed it for up to 12 steps, towards 0.12 eV/Å. Atoms tagged 0 stayed where the potentials put them, and those tagged 2 moved as one body. The undoped stacks' and crystalline oxides' values were calculated beforehand in our DFT code, with the same PAW files. A threshold shift is the vacuum step of a blank, which is the same stack with a layer of HfO₂, less this stack's. The learned potential is poor for open 4f shells, so it melted La in place of Nd, and only the DFT relaxation tells the two apart. There Nd is trivalent, with its 4f electrons held in the core, so their levels are left out of the gap.", "check_against_measurements": "This method missed its check: for six elements, differences between mean shifts were 0.32 V off, where 0.25 was allowed and predicting no change gives 0.44. That supports a large change's direction, and not its size. The other quantities are unchecked. No measured shift was compared for Nd. No measured shift was compared for Sn.", "limits": "There is no silicon channel, gate metal or fixed charge, and the layer was put at the interface by hand. The potentials have no explicit long-range electrostatics. PET-MAD's energies favour large dipoles more than r²SCAN's do, so it probably exaggerates differences between layers. The slab's free faces can set its gap. The melt's height is fixed by an assumed volume for each oxide, which the added thickness mostly repeats.", "note": "This is one small glass. Its step scatters from glass to glass by 0.6 to 1.2 V, depending on the layer, so only the mean of many is a prediction. A state's shares are as our DFT code divides it among the atoms, and another division would give other shares.", "caution": "Some of these results are doubtful; see the notes after them.", "zero_of_the_shifts": "The blank only adds HfO₂ to HfO₂, which should shift nothing, yet its vacuum step lies 0.26 ± 0.05 V from that of the stack with no layer, for an unknown cause. So the zero of these shifts is unsure by about that much, and those from the blank were mostly more negative than the measured ones. This layer's mean shift is negative from the blank and positive from the stack with no layer, so the calculation doesn't show which way it moves a threshold.", "threshold_shift_of_all_cells_V": {"mean": -0.174, "standard_error": 0.07, "cells": 122, "mean_from_the_stack_with_no_layer": 0.072}, "left_out_of_the_mean_because": "the gap was under 0.2 eV", "r2SCAN": {"vacuum_step_hafnia_less_silica_eV": -1.141, "slab_gap_eV": 0.02, "highest_filled_state_shares": {"O": 0.82, "Si": 0.01, "Hf": 0.02, "Sn": 0.15, "Nd": 0.0}, "lowest_empty_state_shares": {"O": 0.72, "Si": 0.01, "Hf": 0.01, "Sn": 0.26, "Nd": 0.0}, "threshold_shift_V": -0.379, "largest_force_left_eV_per_angstrom": 0.571, "dopants": {"Nd": {"effective_coordination_number": 5.74, "oxygen_bond_angstrom": 2.401, "share_of_its_oxygens_on_Si": 0.25, "share_of_its_oxygens_on_Hf": 0.83}, "Sn": {"effective_coordination_number": 4.71, "oxygen_bond_angstrom": 2.028, "share_of_its_oxygens_on_Si": 0.29, "share_of_its_oxygens_on_Hf": 0.71}}, "Si_O_Si_bridges": 41, "oxygens_on_one_Si": 14, "O_O_bonds": 0}, "structure_from_the_learned_potentials": {"cell_angstrom": [10.5, 10.5, 30.0], "elements": "O Si O Si O O O Si O O Si Si O O Si Si O Si O Si O O O O O O Si O O Si Si O Si O O O O O O O O O Si O Si Si Si Si O O O O O O O O Si Si O O O O Si Si O O Si O O O O Si O O Hf O Hf O O O O O O O Hf Hf O Hf O O O O O O O O O O O Hf O Hf O O O Hf Hf O Hf O Hf O O O O Hf O O O O O Hf Hf Hf O Hf O Hf O O O O O Hf Hf O Hf Hf Hf O Hf O Hf O O O Sn O Sn O O Sn O Sn O O O O O O Sn Sn O O Nd Nd O", "tags": "10011010111001110001011000111001110010000001100101111000100010110011111012112111111111122212211122222221211122212221212122211111222121122221112211111111111111111111111", "positions_angstrom": [[5.476, 2.726, 12.356], [8.084, 5.656, 6.854], [2.458, 1.23, 8.05], [0.268, 0.378, 12.773], [4.105, 6.011, 10.12], [4.621, 7.228, 5.759], [2.354, 2.81, 10.119], [8.967, 0.831, 7.438], [8.64, 1.598, 15.637], [5.997, 7.655, 10.513], [1.578, 3.186, 11.479], [7.81, 8.662, 7.056], [7.625, 8.585, 8.689], [8.459, 6.659, 11.104], [5.416, 6.213, 11.077], [6.502, 9.048, 9.798], [8.011, 5.58, 8.483], [2.859, 3.557, 6.021], [8.404, 7.239, 6.527], [8.601, 6.966, 12.717], [5.014, 1.647, 7.497], [9.098, 0.422, 12.684], [5.277, 6.666, 15.462], [6.356, 9.006, 6.424], [0.539, 3.223, 8.219], [4.599, 8.04, 8.223], [6.303, 3.152, 11.06], [9.392, 4.456, 10.433], [8.336, 9.224, 18.469], [5.016, 5.669, 6.173], [3.93, 6.607, 8.649], [7.009, 9.978, 11.058], [1.266, 7.384, 9.553], [8.109, 8.516, 12.938], [9.648, 1.973, 6.49], [4.716, 5.544, 7.751], [0.809, 0.356, 11.178], [10.43, 6.488, 9.207], [6.643, 5.344, 6.089], [5.637, 10.237, 9.012], [2.336, 6.854, 8.407], [2.965, 3.714, 7.633], [6.07, 1.26, 8.644], [7.826, 2.564, 10.976], [9.483, 8.873, 19.505], [10.417, 3.417, 6.7], [4.815, 8.59, 6.693], [0.632, 7.946, 13.98], [9.85, 0.458, 8.733], [9.394, 9.243, 10.725], [6.782, 3.128, 18.975], [1.496, 4.77, 11.583], [4.664, 6.394, 12.498], [3.967, 4.629, 5.426], [7.546, 1.38, 7.997], [0.984, 8.976, 9.298], [8.373, 9.708, 11.888], [3.644, 0.997, 6.908], [3.87, 9.921, 6.478], [9.304, 4.615, 6.469], [6.275, 4.824, 10.928], [1.226, 3.705, 5.718], [9.037, 5.862, 9.783], [9.103, 3.358, 11.57], [8.76, 9.914, 6.651], [3.258, 1.998, 5.662], [0.037, 10.086, 9.948], [6.227, 10.294, 15.431], [5.702, 2.371, 9.759], [8.621, 3.72, 13.05], [0.676, 9.378, 13.249], [2.073, 2.758, 8.585], [1.926, 5.35, 19.794], [3.251, 9.14, 22.752], [2.078, 2.955, 14.615], [1.601, 6.236, 16.757], [1.499, 8.026, 23.037], [1.449, 7.53, 21.034], [3.771, 5.204, 17.202], [2.924, 8.068, 18.856], [8.869, 7.941, 20.754], [8.53, 2.367, 21.001], [9.456, 2.283, 18.581], [0.482, 4.081, 14.456], [3.187, 2.04, 20.37], [3.257, 6.767, 20.379], [3.472, 3.17, 18.788], [10.25, 0.113, 24.14], [8.498, 4.21, 24.566], [4.997, 4.21, 24.574], [4.485, 10.402, 17.351], [8.501, 1.404, 24.515], [1.502, 9.464, 24.564], [0.541, 9.934, 17.391], [4.837, 5.532, 19.786], [10.49, 4.787, 18.477], [10.249, 9.14, 22.751], [8.498, 9.462, 24.566], [4.999, 6.653, 24.517], [3.251, 5.36, 24.142], [10.246, 1.363, 22.556], [3.251, 0.109, 24.143], [1.496, 6.654, 24.509], [6.008, 0.087, 19.855], [1.495, 1.406, 24.513], [10.196, 1.584, 20.243], [0.005, 6.197, 20.195], [7.709, 6.122, 13.744], [6.75, 0.111, 24.143], [3.252, 3.89, 22.752], [8.498, 2.774, 23.04], [2.973, 0.276, 19.76], [6.745, 3.891, 22.753], [3.251, 1.363, 22.56], [5.0, 9.461, 24.57], [3.265, 6.265, 15.549], [6.744, 6.614, 22.561], [3.026, 4.8, 14.152], [6.747, 9.142, 22.75], [1.347, 2.604, 20.854], [10.249, 6.612, 22.556], [8.498, 8.025, 23.04], [6.748, 5.359, 24.144], [1.515, 8.289, 17.283], [8.575, 4.509, 16.178], [8.59, 4.097, 18.248], [4.835, 8.102, 20.843], [4.435, 9.524, 19.207], [1.502, 4.212, 24.566], [3.251, 6.613, 22.559], [5.003, 1.404, 24.519], [8.616, 5.356, 19.903], [8.501, 6.651, 24.51], [5.416, 8.629, 16.29], [6.694, 1.763, 20.424], [10.25, 3.888, 22.751], [4.999, 8.023, 23.041], [1.501, 2.774, 23.039], [10.25, 5.36, 24.139], [6.837, 5.454, 17.734], [7.196, 6.074, 15.674], [7.461, 7.929, 16.079], [4.998, 2.773, 23.043], [6.748, 1.365, 22.559], [1.886, 7.335, 11.035], [3.317, 8.273, 16.122], [5.197, 4.23, 18.216], [5.013, 2.635, 20.985], [4.194, 1.144, 12.568], [0.716, 1.383, 13.951], [2.116, 7.235, 13.91], [2.69, 6.062, 12.375], [2.582, 2.554, 12.559], [9.322, 3.176, 14.809], [5.611, 8.177, 18.165], [10.166, 6.935, 13.146], [10.487, 7.693, 18.818], [0.056, 2.628, 11.602], [0.216, 8.183, 15.512], [5.576, 3.113, 16.544], [5.122, 1.305, 16.076], [1.914, 4.501, 17.889], [1.904, 3.046, 16.569], [3.805, 1.592, 14.639], [6.812, 6.95, 19.777], [9.03, 9.957, 16.281], [10.212, 10.162, 20.139]]}, "structure_after_r2SCAN": {"cell_angstrom": [10.5, 10.5, 30.0], "elements": "O Si O Si O O O Si O O Si Si O O Si Si O Si O Si O O O O O O Si O O Si Si O Si O O O O O O O O O Si O Si Si Si Si O O O O O O O O Si Si O O O O Si Si O O Si O O O O Si O O Hf O Hf O O O O O O O Hf Hf O Hf O O O O O O O O O O O Hf O Hf O O O Hf Hf O Hf O Hf O O O O Hf O O O O O Hf Hf Hf O Hf O Hf O O O O O Hf Hf O Hf Hf Hf O Hf O Hf O O O Sn O Sn O O Sn O Sn O O O O O O Sn Sn O O Nd Nd O", "tags": "10011010111001110001011000111001110010000001100101111000100010110011111012112111111111122212211122222221211122212221212122211111222121122221112211111111111111111111111", "positions_angstrom": [[5.659, 2.762, 12.396], [8.084, 5.656, 6.854], [2.458, 1.23, 8.05], [0.322, 0.474, 12.698], [4.112, 6.013, 10.128], [4.621, 7.228, 5.759], [2.344, 2.815, 10.133], [8.967, 0.831, 7.438], [8.052, 1.949, 15.579], [6.017, 7.667, 10.536], [1.599, 3.216, 11.493], [7.81, 8.662, 7.056], [7.625, 8.585, 8.689], [8.508, 6.643, 11.105], [5.429, 6.225, 11.074], [6.514, 9.057, 9.798], [8.011, 5.58, 8.483], [2.859, 3.557, 6.021], [8.404, 7.239, 6.527], [8.68, 6.995, 12.692], [5.014, 1.647, 7.497], [9.133, 0.481, 12.707], [5.464, 7.029, 15.328], [6.356, 9.006, 6.424], [0.539, 3.223, 8.219], [4.599, 8.04, 8.223], [6.379, 3.169, 11.0], [9.453, 4.438, 10.387], [8.645, 9.892, 18.058], [5.016, 5.669, 6.173], [3.93, 6.607, 8.649], [7.022, 10.0, 11.062], [1.261, 7.388, 9.53], [8.193, 8.546, 12.911], [9.648, 1.973, 6.49], [4.716, 5.544, 7.751], [0.839, 0.436, 11.106], [10.43, 6.488, 9.207], [6.643, 5.344, 6.089], [5.637, 10.237, 9.012], [2.336, 6.854, 8.407], [2.965, 3.714, 7.633], [6.07, 1.26, 8.644], [7.885, 2.547, 10.883], [9.643, 9.457, 19.212], [10.417, 3.417, 6.7], [4.815, 8.59, 6.693], [0.698, 8.058, 13.895], [9.85, 0.458, 8.733], [9.42, 9.298, 10.731], [6.927, 3.524, 18.754], [1.478, 4.789, 11.621], [4.668, 6.382, 12.5], [3.967, 4.629, 5.426], [7.546, 1.38, 7.997], [0.984, 8.976, 9.298], [8.4, 9.765, 11.881], [3.644, 0.997, 6.908], [3.87, 9.921, 6.478], [9.304, 4.615, 6.469], [6.294, 4.83, 10.914], [1.226, 3.705, 5.718], [9.051, 5.849, 9.763], [9.129, 3.366, 11.522], [8.76, 9.914, 6.651], [3.258, 1.998, 5.662], [0.06, 10.108, 9.92], [6.294, 10.524, 14.848], [5.682, 2.35, 9.787], [8.511, 3.791, 12.943], [0.683, 9.439, 13.095], [2.073, 2.758, 8.585], [2.049, 5.906, 19.682], [3.409, 9.719, 22.563], [2.098, 3.106, 14.729], [1.806, 6.683, 16.597], [1.657, 8.605, 22.848], [1.606, 8.132, 20.824], [3.928, 5.656, 17.091], [3.122, 8.611, 18.653], [8.977, 8.545, 20.429], [8.676, 2.947, 20.788], [9.747, 2.868, 18.428], [0.355, 3.938, 14.418], [3.367, 2.474, 20.222], [3.422, 7.312, 20.216], [3.6, 3.698, 18.69], [10.408, 0.692, 23.951], [8.656, 4.789, 24.377], [5.155, 4.789, 24.385], [5.146, 10.919, 17.147], [8.659, 1.983, 24.326], [1.659, 10.043, 24.375], [0.816, 10.408, 16.791], [4.976, 6.012, 19.671], [10.613, 5.455, 18.32], [10.407, 9.719, 22.562], [8.656, 10.041, 24.377], [5.157, 7.232, 24.328], [3.409, 5.939, 23.953], [10.404, 1.942, 22.367], [3.409, 0.688, 23.954], [1.654, 7.233, 24.32], [6.346, 0.481, 19.751], [1.653, 1.985, 24.324], [10.366, 2.119, 20.123], [0.143, 6.811, 20.028], [7.814, 6.174, 13.76], [6.907, 0.69, 23.954], [3.41, 4.469, 22.562], [8.656, 3.354, 22.851], [3.309, 0.762, 19.455], [6.903, 4.47, 22.564], [3.409, 1.942, 22.371], [5.158, 10.04, 24.381], [3.477, 6.6, 15.385], [6.902, 7.193, 22.372], [2.944, 4.964, 14.184], [6.905, 9.721, 22.561], [1.531, 3.105, 20.659], [10.407, 7.191, 22.367], [8.656, 8.604, 22.851], [6.906, 5.938, 23.955], [1.751, 8.716, 17.101], [8.67, 4.845, 16.164], [8.778, 4.61, 18.274], [5.021, 8.623, 20.651], [4.8, 10.017, 18.987], [1.66, 4.791, 24.377], [3.408, 7.192, 22.37], [5.161, 1.983, 24.33], [8.778, 5.879, 19.903], [8.658, 7.23, 24.321], [5.599, 9.045, 16.072], [6.868, 2.22, 20.279], [10.408, 4.467, 22.562], [5.157, 8.602, 22.852], [1.659, 3.353, 22.85], [10.408, 5.939, 23.95], [7.01, 5.933, 17.728], [7.329, 6.448, 15.682], [7.669, 8.323, 15.917], [5.156, 3.352, 22.854], [6.906, 1.944, 22.37], [1.878, 7.35, 11.017], [3.527, 8.662, 15.922], [5.339, 4.668, 18.113], [5.187, 3.119, 20.786], [4.266, 1.414, 12.824], [0.867, 1.343, 13.948], [2.21, 7.434, 13.814], [2.682, 6.111, 12.344], [2.652, 2.676, 12.606], [9.038, 3.457, 14.785], [5.824, 8.556, 17.975], [10.246, 6.965, 13.157], [10.683, 8.289, 18.576], [0.082, 2.644, 11.705], [0.274, 8.413, 15.41], [5.703, 3.69, 16.307], [5.897, 1.787, 15.822], [2.059, 5.006, 17.833], [1.949, 3.472, 16.609], [4.089, 1.955, 14.74], [6.91, 7.351, 19.734], [9.15, 10.19, 15.908], [10.424, 10.709, 19.849]]}, "notes_on_the_results": {"known_limit": "Where our DFT code holds a lanthanide's 4f shell in the core, it uses pslibrary's PAW files with an added f projector. That projector was set by agreement with VASP, so a repeat in VASP isn't wholly independent. "}, "run_times": ["melt and quench of 2 cells with the learned potential PET-MAD, 64 runs (167 atoms): 2,183 to 5,127 s each on 4 vCPUs (AMD EPYC, Intel Xeon).", "r²SCAN relaxation in our DFT code, 128 runs (167 atoms): 126 to 1,354 s each on 16 vCPUs (AMD EPYC, Intel Xeon).", "HSE06 single point in our DFT code, 3 runs (167 atoms): 932 to 1,155 s each on 16 vCPUs (Intel Xeon)."]}